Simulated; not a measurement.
{"formula": "BaAl2Si2O8", "space_group": "P-3", "property": "phonon spectrum", "method": {"name": "harmonic phonons by finite displacements in r²SCAN", "program": "Our DFT code for the forces and phonopy 4.13 for the interpolation, with our own scripts for the force constants and sums", "known_error": "In our tests of r²SCAN, 11 of 136 crystals with a measured structure had an imaginary mode, and in 7 crystals whose lowest mode was at 20i to 73i cm⁻¹, VASP's lay within 9 cm⁻¹ of it."}, "notes": ["The force constants are from frozen waves at 4 distinct wavevectors, on a superlattice that is at least 10 Å across.", "The LO–TO splitting is from Born charges and ε∞ found by perturbation theory in our DFT code with r²SCAN.", "The optical frequencies at Γ are without the shift of the longitudinal modes.", "The zone's boundary is listed only where a wave doubles the cell.", "The dispersion's lines are in the reciprocal axes of the conventional cell, and run from Γ up to the wave that doubles the primitive cell. A point with * is interpolated, which is least sure for the lowest branches, and can make a real mode imaginary. At ζ = 0 the longitudinal modes have their shift for that direction.", "A negative frequency is an imaginary one.", "The remaining notes are on the crystal's structure and ground state.", "The gap in r²SCAN is typically 20 to 30% too narrow, by our tests."], "caution": "Some of these results are doubtful; see the notes after them.", "values": {"has_imaginary_modes": true, "most_imaginary_frequency_cm-1": -19, "most_imaginary_at": "L", "highest_frequency_cm-1": 1265, "optical_frequencies_at_gamma_cm-1": [85, 85, 102, 102, 107, 186, 186, 194, 202, 202, 202, 296, 355, 355, 389, 389, 404, 457, 457, 476, 476, 565, 619, 666, 666, 678, 678, 809, 928, 928, 930, 930, 959, 979, 1126, 1177], "highest_longitudinal_frequency_at_gamma_cm-1": 1264, "frequencies_at_zone_boundary_cm-1": {"L": [-19, 68, 80, 96, 110, 137, 162, 177, 182, 196, 214, 262, 285, 298, 307, 333, 339, 360, 389, 415, 435, 443, 451, 482, 561, 607, 662, 688, 693, 710, 740, 929, 929, 964, 972, 1007, 1008, 1141, 1163], "M": [42, 60, 67, 80, 122, 136, 164, 182, 194, 194, 207, 270, 280, 297, 301, 330, 343, 357, 390, 416, 436, 446, 453, 476, 565, 596, 634, 691, 691, 732, 754, 929, 930, 959, 968, 1015, 1022, 1135, 1152], "A": [57, 57, 58, 58, 94, 94, 105, 112, 176, 176, 176, 209, 209, 209, 306, 364, 364, 383, 383, 404, 459, 459, 474, 474, 587, 667, 667, 670, 678, 678, 809, 927, 927, 930, 930, 961, 979, 1126, 1265]}, "dispersion_cm-1": {"(ζ, 0, 0)": {"ζ = 0": [0, 0, 0, 85, 102, 102, 107, 114, 186, 186, 194, 202, 202, 208, 296, 355, 366, 389, 389, 404, 457, 476, 476, 502, 565, 619, 666, 678, 678, 681, 809, 928, 930, 930, 959, 979, 1039, 1126, 1177], "ζ = 1/4*": [42, 56, 74, 80, 106, 125, 148, 168, 189, 190, 201, 215, 230, 244, 280, 359, 368, 377, 385, 405, 445, 462, 475, 490, 563, 600, 653, 684, 685, 704, 787, 928, 929, 943, 966, 995, 1033, 1128, 1167], "ζ = 1/2": [42, 60, 67, 80, 122, 136, 164, 182, 194, 194, 207, 270, 280, 297, 301, 330, 343, 357, 390, 416, 436, 446, 453, 476, 565, 596, 634, 691, 691, 732, 754, 929, 930, 959, 968, 1015, 1022, 1135, 1152]}, "(ζ, ζ, 0)": {"ζ = 0": [0, 0, 0, 85, 102, 102, 107, 114, 186, 186, 194, 202, 202, 208, 296, 355, 366, 389, 389, 404, 457, 476, 476, 502, 565, 619, 666, 678, 678, 681, 809, 928, 930, 930, 959, 979, 1039, 1126, 1177], "ζ = 1/3*": [68, 68, 79, 134, 134, 147, 186, 186, 186, 219, 219, 259, 263, 263, 280, 322, 340, 380, 380, 437, 439, 439, 476, 499, 499, 606, 606, 695, 731, 736, 736, 934, 940, 964, 964, 1012, 1012, 1142, 1142], "ζ = 1/2": [42, 60, 67, 80, 122, 136, 164, 182, 194, 194, 207, 270, 280, 297, 301, 330, 343, 357, 390, 416, 436, 446, 453, 476, 565, 596, 634, 691, 691, 732, 754, 929, 930, 959, 968, 1015, 1022, 1135, 1152]}, "(0, 0, ζ)": {"ζ = 0": [0, 0, 0, 85, 85, 102, 102, 134, 186, 186, 194, 202, 202, 205, 296, 355, 355, 389, 389, 404, 457, 457, 476, 476, 594, 666, 666, 671, 678, 678, 809, 928, 928, 930, 930, 959, 980, 1126, 1264], "ζ = 1/4*": [30, 30, 61, 77, 77, 98, 98, 130, 180, 180, 185, 206, 206, 208, 301, 359, 359, 386, 386, 404, 458, 458, 475, 475, 590, 666, 666, 671, 678, 678, 809, 927, 927, 930, 930, 960, 979, 1126, 1265], "ζ = 1/2": [57, 57, 58, 58, 94, 94, 105, 112, 176, 176, 176, 209, 209, 209, 306, 364, 364, 383, 383, 404, 459, 459, 474, 474, 587, 667, 667, 670, 678, 678, 809, 927, 927, 930, 930, 961, 979, 1126, 1265]}}, "density_of_states": {"bin_width_cm-1": 100, "percent_of_modes": [10, 16, 11, 11, 13, 3, 9, 5, 0, 12, 4, 5, 0], "percent_imaginary": "<0.1"}, "mean_frequency_cm-1": null, "zero_point_energy_meV_per_atom": null, "vibrational_entropy_J_per_K_mol_atoms": null, "isochoric_heat_capacity_J_per_K_mol_atoms": null}, "structure": {"cell": {"a": 5.297, "c": 7.826}, "sites": [["Ba", "1a", 0, 0, 0], ["Al", "2d", "1/3", "2/3", 0.2953], ["Si", "2d", "1/3", "2/3", 0.7157], ["O", "2d", "1/3", "2/3", 0.5129], ["O", "6g", 0.0112, 0.4381, 0.7923]], "relaxed_in": "r²SCAN", "starting_structure": "a calculated one from the Materials Project"}, "ground_state": {"method": "r²SCAN", "program": "our DFT code", "energy_above_hull_meV_per_atom": 0, "magnetic_order": "none"}, "notes_on_the_results": {"notes": ["There are imaginary modes at 1 of the 4 wavevectors that were calculated. The lowest calculated mode is 19i cm⁻¹ at L. It has 45% of its kinetic energy on Ba and 37% on O, and moves the atoms mostly perpendicular to c. O moves furthest. So the crystal would probably distort at 0 K, unless zero-point motion prevents it. Heat can make such a structure stable, which harmonic phonons can't show.", "The sums over the modes don't count as values, since they need every mode to be real. With every imaginary mode taken as a real one of the same size, the sums over the zone give a mean frequency of 486 cm⁻¹, a zero-point energy of 90.5 meV per atom, and at 298 K an entropy of 17.0 and a heat capacity of 16.2 J/(K·mol of atoms). The lowest gap in the spectrum runs from 310 to 318 cm⁻¹."]}, "run_times": {"this_property": ["Our DFT code, r²SCAN single point, 15 runs (13 atoms, 72 k-points): 8 to 18 s each on 4 vCPUs (AMD EPYC), summing to 3.4 min.", "Our DFT code, r²SCAN single point, 49 runs (26 atoms, 36 k-points): 7 to 14 s each on 16 vCPUs (AMD EPYC), summing to 8.1 min.", "Our DFT code, r²SCAN DFPT permittivity and Born charges with their ground state (13 atoms, 48 k-points, further k-points of its own for the field's response): 9 s on 16 vCPUs (AMD EPYC).", "phonopy, phonon spectrum and thermal properties from given force constants (13 atoms): 6 s on 4 vCPUs (AMD EPYC).", "phonopy, phonon density of states from given force constants (13 atoms): 3 s on 4 vCPUs (AMD EPYC).", "phonopy, phonon dispersion from given force constants (13 atoms): 2 s on 4 vCPUs (AMD EPYC).", "Together these used 2.4 vCPU-hours."]}}